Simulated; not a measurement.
{"formula": "ZrCoGe", "space_group": "P4/nmm", "property": "optical response and colour of a metal", "method": {"name": "r²SCAN", "program": "dft", "known_error": "In our tests on 21 metals, its reflectance near 633 nm missed the measured one by 4 percentage points in the median, but by 19 to 28 in copper, TiN and AuAl₂, and in an earlier test by 38 in VN."}, "notes": ["The spectrum is that of independent particles, without local fields or spin–orbit coupling. The free electrons' damping isn't calculated, but taken as 0.1 eV. The transitions between bands are smeared by 0.1 eV, and their lifetimes, which would smooth peaks and dips, are left out.", "A reflectance is a flat surface's at normal incidence, and the colour is that of its mirror reflection in daylight. They and ε are means over polarisations. The film is free-standing and has that mean ε, and the sunlight is AM1.5G. The sphere is far smaller than the wavelength, and a value for a range is a mean over photon energy. The dip is the lowest clear local minimum from 390 to 750 nm, and its place is only rough.", "These are the figures of the magnetic order that is given, and can change much with that order. The plasma energy and colour can be far off if the moments are false.", "The lowest plasmon is taken as the first energy at which ε₁ rises through zero with an ε₂ under 2, or under 5 if that zero is sharp. The strongest peak of energy loss can lie far higher. Over 8 eV ε₁ often grazes zero, so the plasmon can be many eV wide, and another zero could have counted. Its energy hasn't been tested against measurement.", "The remaining notes are on the crystal's structure and ground state.", "r²SCAN puts the magnetic metals Cr, Fe and Co too low in energy beside many of their compounds, so one that has been made can seem unstable, most of all where that element is among its competing phases.", "r²SCAN can give a metal moments that are too large, or that the real one lacks, and can choose the wrong order."], "caution": "The crystal's structure or ground state is in some doubt; see the notes after the results.", "values": {"unscreened_plasma_energy_of_free_electrons_eV": 2.92, "least_unscreened_plasma_energy_over_polarisations_eV": 1.94, "polarisation_of_plasmon_and_onset": "across c", "lowest_plasmon_eV": 17.27, "interband_onset_eV": null, "reflectance_percent": {"450 nm": 43, "550 nm": 45, "633 nm": 50, "650 nm": 51}, "permittivity_at_633_nm": {"ε1": 3.0, "ε2": 19}, "dip_in_reflectance": {"wavelength_nm": 500, "reflectance_percent": 42}, "interband_ε2": {"0.5 eV": 29, "0.75 eV": 34, "1 eV": 29, "1.25 eV": 24, "1.5 eV": 22, "2 eV": 18, "3 eV": 15, "5 eV": 11}, "colour_CIELAB": {"L*": 73, "a*": 4, "b*": 3, "C*": 5}, "sunlight_absorbed_by_an_opaque_piece_percent": 49, "daylight_through_a_10_nm_film_percent": 29, "width_of_hyperbolic_range_eV": 0.0, "absorption_of_a_small_sphere_in_water_um2_per_um3": {"400 to 700 nm": 13, "700 to 1350 nm": 5.0}, "mean_interband_ε2_from_800_to_2500_nm": 28}, "structure": {"origin_choice": 2, "cell": {"a": 3.903, "c": 6.28}, "sites": [["Zr", "2c", 0.25, 0.25, 0.3071], ["Co", "2a", 0.75, 0.25, 0], ["Ge", "2c", 0.25, 0.25, 0.7704]], "relaxed_in": "r²SCAN", "starting_structure": "a calculated one from the Alexandria database"}, "ground_state": {"method": "r²SCAN", "program": "dft", "energy_above_hull_meV_per_atom": 24, "magnetic_order": "ferromagnetic"}, "notes_on_the_results": {"notes": ["The free electrons' plasma energy is 2.92 eV (3.3 across c and 1.9 along c). The plasmon is given for light polarised across c, where the crystal conducts best. That polarisation's ε₁ first rises through zero at 0.52 eV, but with an ε₂ of 32 that is too damped to count as a plasmon. The lowest zero that is sharp, or has little loss, is the plasmon at 17.27 eV.", "Up to 8 eV, the mean ε₂ of the transitions between bands has a local peak of 35 at 0.8 eV. For light polarised across c, the ε₂ of the transitions between bands is already over 1 at 0.3 eV, the lowest energy that is looked at, so no onset is given. A clear window, in which it stays under 1 just above the plasmon, is looked for only where the plasmon lies under 5 eV.", "At 633 nm, depending on the polarisation, it reflects 47% across c and 56% along c, a contrast of 9 points.", "The absorption of a small sphere of it in water has no strong, clear peak between 0.5 and 5 eV, but rises to 45 μm² per μm³ by 5 eV. The sphere's plasmon needs ε₁ near −3.5 and a small ε₂.", "From 5.14 eV to 5.93 eV, ε₁ is negative for one polarisation and positive for another, and that is the widest of several such stretches. But to count as hyperbolic it has to be larger in size than ε₂ in both, and no such range is 0.05 eV wide. Within that stretch it comes nearest at 5.47 eV, where ε is 1.3 + 8.8i across c and −1.3 + 8.9i along c.", "The remaining notes are on the crystal's structure and ground state.", "The crystal lies 24 meV per atom above another structure of this formula, one from the Materials Project in space group Pnma."]}, "run_times": {"this_property": ["r²SCAN single point with independent-particle optics (6 atoms, 1,024 k-points, 96 bands, k·p interpolation between the k-points, spin-polarised): 1.8 min on 4 vCPUs (AMD EPYC)."]}}